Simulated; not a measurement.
{"formula": "ScNiSb", "space_group": "F-43m", "property": "piezoelectric response", "method": {"name": "r²SCAN, from the Berry phases and stresses of strained cells, the Born charges and the vibrations at Γ, at 0 K", "program": "dft", "known_error": "In our tests of r²SCAN on three crystals like wurtzite, d₃₃ was 2 to 20% from the measured one, and a soft crystal's coefficients, or those whose electrons' and atoms' parts largely cancel, can be much further off."}, "notes": ["The coefficients are the independent ones of one domain, in Voigt's notation, with x along a and y in the plane of a and b. e is for a held strain, and d for a free crystal.", "The values leave out spin–orbit coupling."], "caution": "Some of these results are doubtful; see the notes after them.", "values": {"largest_longitudinal_e_C_per_m2": 0.04, "largest_longitudinal_d_pC_per_N": 0.3, "largest_shear_d_pC_per_N": 0.5, "size_of_hydrostatic_d_pC_per_N": 0.0, "largest_longitudinal_g_mV_m_per_N": 1.6, "largest_thickness_coupling_k2_percent": 0.0, "largest_shear_thickness_coupling_k2_percent": 0.0, "largest_clamped_film_e31f_C_per_m2": 0.04, "largest_harvesting_figure_GPa": 0.0, "e_C_per_m2": {"e14": 0.04}, "d_pC_per_N": {"d14": 0.5}, "elastic_constants_GPa": {"C11": 218, "C12": 60.6, "C44": 71.5}}, "structure": {"cell": {"a": 6.077}, "sites": [["Sc", "4a", 0, 0, 0], ["Ni", "4c", 0.25, 0.25, 0.25], ["Sb", "4b", 0.5, 0.5, 0.5]], "relaxed_in": "r²SCAN", "starting_structure": "a calculated one from the Materials Project"}, "ground_state": {"method": "r²SCAN", "program": "dft", "energy_above_hull_meV_per_atom": 0, "magnetic_order": "none"}, "notes_on_the_results": {"notes": ["The longitudinal e is largest in size along [111], at +0.04 C/m². Of that, 0.00 comes from the electrons with the atoms held, and +0.04 from the atoms' shifts.", "A plate's most nearly longitudinal thickness vibration has a coupling k² of under 0.1%, however the plate is cut. A shear thickness vibration's k² is under 0.1% in any cut.", "In a film that its substrate holds in the plane, the transverse coefficient e₃₁,f, which is the charge on its faces for a stretch in the plane, is up to 0.04 C/m² in size, with the film's normal along (x, y, z) = (0.39, 0.39, 0.84). The harvesting figure e₃₁,f²/ε is under 0.1 GPa.", "In size, the largest longitudinal d is 0.3 pC/N, along [111]. The largest voltage coefficient g of a plate with electrodes on its faces, which is d over the free crystal's permittivity, both along its normal, is 1.6 mV m/N, along [111]. The largest shear coefficient of any cut is 0.5 pC/N in size, with the field along [001], and the shear in the plane normal to the field. The crystal isn't polar, so an equal pressure on all sides gives no polarisation.", "No total e here reaches 0.1 C/m², and two programs' values can differ by 0.02 C/m², so e and the figures that follow from it are rough.", "The remaining notes are on the crystal's structure and ground state.", "Without spin–orbit coupling, a narrow gap in r²SCAN of a compound of Sb, Te, Hg or Tl can be too wide as well as too narrow."]}, "run_times": {"this_property": ["r²SCAN DFPT Γ-point phonons, permittivity and Born charges with their ground state (3 atoms, 7×7×7 k-mesh, 7×7×7 k-mesh for the density and further k-points of its own for the field's response): 14 s on 4 vCPUs (AMD EPYC).", "r²SCAN single point with Berry-phase polarisation, 3 runs (3 atoms, 8×8×8 k-mesh): 7 to 15 s each on 4 vCPUs (AMD EPYC), summing to 36 s.", "Together these used 3.3 vCPU-minutes."]}}